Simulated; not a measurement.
{"formula": "Ca2WMoO6", "space_group": "C2/m", "property": "a calculation that gave no result", "of": {"calculation": "magnetocrystalline anisotropy", "settings": {"functional": "r2SCAN", "self-consistent": false}}, "method": {"name": "magnetocrystalline anisotropy, for the crystal as relaxed in r²SCAN+U (U = 3 eV on W and 2.7 eV on Mo)", "program": "dft"}, "notes": ["The remaining notes are on the crystal's structure and ground state.", "The gap in r²SCAN+U may be too narrow, but a U on Mo or W can also open a gap in a crystal that is really a metal.", "The magnetic orders were compared without spin–orbit coupling, which is strong on W, and can change which is lowest.", "r²SCAN+U can choose the wrong magnetic order, or give one to a crystal that really has none."], "caution": "The crystal's structure or ground state is in some doubt; see the notes after the results.", "structure": {"cell": {"a": 9.555, "b": 5.643, "c": 5.609, "beta": 125.7}, "sites": [["Ca", "4i", 0.2508, 0, 0.7771], ["W", "2a", 0, 0, 0], ["Mo", "2d", 0, 0.5, 0.5], ["O", "4i", 0.2349, 0, 0.3418], ["O", "8j", 0.0609, 0.2445, 0.8172]], "relaxed_in": "r²SCAN+U (U = 3 eV on W and 2.7 eV on Mo)", "starting_structure": "a calculated one from the Alexandria database"}, "ground_state": {"method": "r²SCAN+U", "program": "dft", "energy_above_hull_meV_per_atom": 45, "magnetic_order": "ferrimagnetic", "kind_of_order_is_decided_in_this_method": false}, "notes_on_the_results": {"notes": ["The anisotropy is not settled, since r²SCAN loses the gap that the crystal has in its ground state; and since the spins' response to spin–orbit coupling could not be solved in second variation. The finest k-mesh has 343 points, with a smearing of 0.1 eV.", "The remaining notes are on the crystal's structure and ground state.", "Another structure of this formula, one from the Materials Project in space group P2_1/c, lies 26 meV per atom below the crystal.", "The lowest calculated mixture of competing phases rests on the fitted energy of Mo, with which that metal's compounds are usually off by 0.1 eV for each of its atoms, and seldom by over 0.3. Alloys and other metal-rich compounds of Mo are left out in r²SCAN+U, and one of them might lower the mixture.", "The magnetic order is undecided, since the runs disagree on how the lowest states rank.", "Against the structure on which the magnetic orders were first compared, the lowest one's relaxation strains the crystal by up to 1.9% and shifts atoms by up to 0.05 Å."]}, "run_times": {"this_calculation": ["r²SCAN single point with force-theorem magnetic anisotropy, stopped by an error (10 atoms, 5×5×5 k-mesh, spin-polarised): 22 s on 16 vCPUs (Intel Xeon).", "r²SCAN single point (10 atoms, 5×5×5 k-mesh, spin-polarised): 37 s on 4 vCPUs (Intel Xeon).", "r²SCAN single point (10 atoms, 7×7×7 k-mesh, spin-polarised): 16 s on 16 vCPUs (AMD EPYC).", "pymatgen, Ewald sums of magnetic dipoles: 1 s on 4 vCPUs (AMD EPYC).", "Together these used 13 vCPU-minutes."]}}